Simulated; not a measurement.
{"formula": "Pa4CmO10", "space_group": "R-3m", "property": "altermagnetism and spin splitting", "method": {"name": "r²SCAN", "program": "dft", "known_error": "Its classing of a given order agreed with a second analysis for all 137 antiferromagnets in our tests, so it is as sure as the calculated order and structure."}, "notes": ["These values belong to the calculated collinear order, which may well not be the real one, and another order would have others.", "The values leave out spin–orbit coupling.", "The remaining notes are on the crystal's structure and ground state.", "Nearly all the compounds of Cm from which the hull is built are copies of like elements' compounds, so a missing competing phase is likelier than usual.", "Few compounds of Pa have been made, so a missing competing phase is likelier than usual.", "A partly filled 5f shell has several states in r²SCAN, and a calculation can end in one that is up to 0.1 eV per atom above the lowest, with another gap and another ranking of the magnetic orders.", "The moments on protactinium are the spins alone, without the orbital moment, which opposes the spin and is usually as large or larger. The real moments on protactinium, and their order, may be quite different, or they may vanish.", "r²SCAN can give a metal moments that are too large, or that the real one lacks, and can choose the wrong order."], "caution": "The crystal's structure or ground state is in some doubt; see the notes after the results.", "values": {"is_altermagnet": false, "largest_spin_moment_within_a_sphere_μB": 6.46}, "structure": {"cell": {"a": 3.865, "c": 47.259}, "sites": [["Pa", "6c", 0, 0, 0.1999], ["Pa", "6c", 0, 0, 0.3996], ["Cm", "3a", 0, 0, 0], ["O", "6c", 0, 0, 0.0531], ["O", "6c", 0, 0, 0.1499], ["O", "6c", 0, 0, 0.2494], ["O", "6c", 0, 0, 0.3534], ["O", "6c", 0, 0, 0.4496]], "relaxed_in": "r²SCAN", "starting_structure": "a guess, made by putting other elements into another crystal's structure, with its cell estimated from like compounds, by learned potentials and a fit to DFT's volumes"}, "ground_state": {"method": "r²SCAN", "program": "dft", "energy_above_hull_meV_per_atom": 16, "magnetic_order": "antiferromagnetic", "kind_of_order_is_decided_in_this_method": false}, "notes_on_the_results": {"notes": ["In the calculated order, spins are opposed in all of the Cm–Pa2 pairs at 3.85 Å and in 1/3 of the Pa1–Pa1 pairs at 3.86 Å. An element's sites are numbered as they come in the structure. The real crystal's pattern can be another.", "It isn't an altermagnet, since a translation takes one spin's atoms to the other's, which makes the two spins' bands the same at every k-point. None of the orders that were searched is one.", "The remaining notes are on the crystal's structure and ground state.", "The crystal lies 16 meV per atom above another structure of this formula, one built by analogy in space group I4/m.", "The magnetic order is undecided, since the lowest states are too close to rank with confidence.", "r²SCAN puts the filled 5f levels of protactinium too high and the empty ones too low, which can close a gap. Such salts are usually insulators, so the real crystal may well have a gap.", "Spin–orbit coupling takes the ground state's density of states at the Fermi level from 0.40 to 0.61 per eV per atom. So large a change may come from a sharp peak, and is then unreliable."]}}